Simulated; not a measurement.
{"molecule": "Y(NH2)", "what": "The cross section and rate for the ionisation of amidoyttrium by electrons, with its polarisability, in the gas", "formula": "H2NY", "ligands": {"NH2": "amido"}, "about": "Each species is calculated as one molecule in vacuum, in its lowest form found. Molecules are chosen to fill series, and some have never been made.", "series": ["The ions of M(NH2), in the gas", "The ions of YX, in the gas", "The ions of Y(NH2)ₙ, in the gas"], "method": {"structure": "The lowest form found of the neutral, a singlet, from starts that the learned potential OrbMol-v2 proposed. It was relaxed in ωB97X-D3(BJ), in PySCF.", "cross_section": "The binary-encounter-Bethe (BEB) model of Kim and Rudd (Phys. Rev. A 50, 3954), a formula with no fitted constant, on the binding and kinetic energies of Hartree–Fock orbitals from PySCF 2.15.1. Those are in def2-TZVP. The level with the largest share (99%) of the orbital that ωB97X-D3(BJ)'s ion lacks is moved to ωB97M-V's vertical ionisation energy, as is any that lies above that, and the others keep Hartree–Fock's energies, which are often too deep. The rates depend strongly on those levels, so they're rougher than the peak. It's the total over all the ions that a collision gives, but leaves out excitation followed by autoionisation. Orbitals of like energies are listed together. Atoms beyond Ne have that basis uncontracted, and SBKJC core potentials, after Huo and Kim (Chem. Phys. Lett. 319, 576). Ionisation from those cores is left out.", "on_G₀W₀'s_levels": "The same sum, on ωB97X-D3(BJ)'s orbitals in that basis, with their binding energies from PySCF's G₀W₀ (density-fitted, by analytic continuation), and with no level moved. Each estimates a band of the photoelectron spectrum, without spin–orbit coupling, though beyond about 20 eV a real band often breaks up into satellites. Levels that DFT puts deeper than 40 eV only keep DFT's energies, and are marked so. A level's make-up is Löwdin's, in the free atoms' orbitals.", "dipole_and_polarisability": "ωB97M-V without its VV10 term, in PySCF, with all electrons in x2c-TZVPPall and diffuse functions. The polarisability is the electronic part alone, from the dipole in small static fields."}, "checks_against_measurements": ["On 1 measured peak cross section of a transition metal's compound, BEB on Hartree–Fock's levels is off by 0.30 Å² (2.0%), but that is too few to judge. BEB on G₀W₀'s levels is off by 9.7%.", "The rates, and the cross sections away from the peak, aren't checked.", "On 23 measured first photoelectron bands of transition metals' compounds (mostly closed shells), G₀W₀ is off by a mean of 0.25 eV (2.6%) and at most 0.7 eV, which passes the limit of 5% that was set beforehand. Their deeper levels aren't checked.", "On 16 measured polarisabilities (of hydrides, halides, three metallocenes and OsO4), ωB97M-V is off by a mean of 0.31 Å³ (3.6%), which passes the limit of 6% that was set beforehand, as do its trends. It had no case like this one, so this counts as unchecked."], "vertical_ionisation_energy_eV": {"ωB97M-V": 6.1, "PBE0-D3(BJ)": 5.9, "r²SCAN-D4": 5.66, "B2GP-PLYP-D3(BJ)": 6.03, "CCSD(T)": 6.18}, "Hartree–Fock_orbitals_[binding_eV,kinetic_eV,electrons]": [[5.5, 8.3, 2, "moved to the ionisation energy"], [10.6, 36.8, 2], [13.8, 43.0, 2], [17.0, 34.5, 2], [29.2, 50.1, 2], [36.5, 36.5, 6], [61.8, 24.5, 2], [422.2, 601.9, 2]], "BEB_cross_section_Å²": {"8 eV": 1.69, "10 eV": 3.14, "12 eV": 4.33, "15 eV": 5.69, "20 eV": 7.24, "30 eV": 8.6, "50 eV": 9.08, "70 eV": 8.77, "100 eV": 8.02, "200 eV": 5.95, "500 eV": 3.36, "1000 eV": 2.01}, "its_peak": {"eV": 48, "Å²": 9.09}, "BEB_rate_coefficient_for_Maxwellian_electrons_m³_per_s": {"kT = 2 eV": {"value": 3.5e-15, "with_the_methods'_highest_and_lowest_ionisation_energies": [3.3e-15, 5e-15]}, "kT = 3 eV": {"value": 1.3e-14, "with_the_methods'_highest_and_lowest_ionisation_energies": [1.2e-14, 1.7e-14]}, "kT = 5 eV": {"value": 4.1e-14, "with_the_methods'_highest_and_lowest_ionisation_energies": [4e-14, 5e-14]}, "kT = 10 eV": {"value": 1.2e-13, "with_the_methods'_highest_and_lowest_ionisation_energies": [1.1e-13, 1.3e-13]}}, "on_G₀W₀'s_levels": {"G₀W₀_levels_[binding_eV,kinetic_eV,electrons,make-up]": [[6.0, 9.7, 2, "86% Y 5s"], [9.6, 37.8, 2, "86% N 2p"], [12.5, 44.0, 2, "70% N 2p"], [15.9, 35.3, 2, "64% N 2p, 32% H 1s"], [25.3, 50.8, 2, "59% N 2s, 29% H 1s"], [33.3, 36.4, 6, "98% Y 4p"], [54.6, 24.7, 2, "99% Y 4s", "DFT's"], [391.1, 601.4, 2, "100% N 1s", "DFT's"]], "BEB_cross_section_Å²": {"8 eV": 1.8, "10 eV": 3.27, "12 eV": 4.55, "15 eV": 6.04, "20 eV": 7.74, "30 eV": 9.23, "50 eV": 9.86, "70 eV": 9.55, "100 eV": 8.75, "200 eV": 6.49, "500 eV": 3.66, "1000 eV": 2.18}, "its_peak": {"eV": 49, "Å²": 9.86}, "BEB_rate_coefficient_for_Maxwellian_electrons_m³_per_s": {"kT = 2 eV": 3.8e-15, "kT = 3 eV": 1.4e-14, "kT = 5 eV": 4.4e-14, "kT = 10 eV": 1.2e-13}, "agreement": "Its first level, at 5.96 eV, is 2% below ωB97M-V's vertical ionisation energy. Its peak is 8% above that on Hartree–Fock's levels, and its rate at kT = 3 eV is 7% above theirs."}, "in_ωB97M-V": {"dipole_moment_D": 0.09, "mean_polarisability_Å³": 20.8}, "atoms_in_ωB97X-D3(BJ)_Å": "Y 0.000 0.000 0.000; N -0.535 0.996 -1.740; H -0.233 0.770 -2.682; H -1.151 1.800 -1.795", "run_times": ["ωB97X-D3(BJ) relaxations of a neutral species, with its vibrations, and its single points in four functionals and with spin–orbit coupling, and its ions at that structure, its Hartree–Fock orbitals and its dipole in small fields, in PySCF (4 atoms): 214 s on 4 vCPUs (AMD EPYC).", "ωB97X-D3(BJ) single points of a neutral and its cation, with the neutral's Hartree–Fock orbitals and G0W0 levels, in PySCF (4 atoms): 13 s on 4 vCPUs (AMD EPYC)."]}